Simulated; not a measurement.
{"formula": "CH4N2S", "space_group": "Pmc2_1", "property": "orbital make-up of the electronic states", "method": {"name": "r²SCAN+rVV10, with Löwdin's projections of the states", "program": "our DFT code", "known_error": "In our tests on 61 crystals, our DFT code and VASP agreed within 0.05 eV on a centre and 1 point on a share nine times in ten, but another choice of orbitals often changes a share by 10 to 60% of itself, and typically moves a centre by 0.1 eV, or by 0.3 for an early metal's d and 0.7 for a metal's p."}, "notes": ["Our DFT code projects the states on free atoms' orbitals, made orthogonal by Löwdin's method, and our own script averages over energy, so counts and shares are approximate.", "A shell's centre is the mean energy of the middle 80% of its filled states, over all its element's atoms, and its marks are the means around their 10% and 90% points. Its count includes its share of the bonds, so a formally empty shell has one too.", "Energies are from the valence-band top, and states are counted down to −12 eV. A shell may have gaps between its marks, so its centre is a mean and needn't be a level. Weight in a distant band can pull a mark far out, and the centre too.", "The shares of the highest filled and the lowest empty state are means over any states that are degenerate with them. Those within 0.3 eV can differ, since a flatter band nearby can outweigh that state.", "The rest of the states lies in shells that aren't named, such as most elements' outer s, or in no orbital, as between the atoms.", "The remaining notes are on the crystal's structure and ground state.", "In a crystal of molecules, the gap in r²SCAN+rVV10 was typically 35 to 45% narrower than by G₀W₀ in our tests."], "caution": "Some of these results are doubtful; see the notes after them.", "values": {"filled_shells": {"C 2p": {"electrons_per_atom": 1.9, "centre_eV": -6.28, "lower_mark_eV": -9.7, "upper_mark_eV": -4.3}, "H 1s": {"electrons_per_atom": 0.5, "centre_eV": -8.3, "lower_mark_eV": -10.7, "upper_mark_eV": -5.2}, "N 2p": {"electrons_per_atom": 4.0, "centre_eV": -6.07, "lower_mark_eV": -10.0, "upper_mark_eV": -1.3}, "S 3p": {"electrons_per_atom": 4.5, "centre_eV": -1.52, "lower_mark_eV": -4.9, "upper_mark_eV": -0.4}}, "shares_within_0.3_eV_of_the_valence_band_top_percent": {"S 3p": 79, "N 2p": 18, "C 2p": 1, "the rest": 1}, "shares_within_0.3_eV_of_the_conduction_band_bottom_percent": {"C 2p": 43, "N 2p": 30, "S 3p": 7, "H 1s": 4, "the rest": 15}, "shares_of_the_highest_filled_state_percent": {"S 3p": 79, "N 2p": 19, "C 2p": 1, "the rest": 1}, "shares_of_the_lowest_empty_state_percent": {"C 2p": 44, "N 2p": 28, "S 3p": 10, "H 1s": 2, "the rest": 16}}, "structure": {"cell": {"a": 8.443, "b": 5.493, "c": 7.223}, "sites": [["C", "2a", 0, 0.023, 0], ["C", "2b", 0.5, 0.3729, 0.1687], ["H", "4c", 0.1335, 0.279, 0.4518], ["H", "4c", 0.2412, -0.0138, 0.998], ["H", "4c", 0.2595, 0.4108, 0.173], ["H", "4c", 0.3667, 0.3669, 0.7961], ["N", "4c", 0.1351, 0.099, 0.482], ["N", "4c", 0.3644, 0.4752, 0.2223], ["S", "2a", 0, 0.3285, 0.0478], ["S", "2b", 0.5, 0.1163, 0.0338]], "relaxed_in": "r²SCAN+rVV10", "starting_structure": "a calculated one from the Materials Project"}, "ground_state": {"method": "r²SCAN+rVV10", "program": "our DFT code", "energy_above_hull_meV_per_atom": 19, "magnetic_order": "none"}, "notes_on_the_results": {"notes": ["What a shell has below the lowest energy that is counted, as in the 2s bands of N, O and F, is left out, so its count can be short. That limit may run through a band here, so the marks and centres of H 1s and N 2p may depend on it."]}, "run_times": {"this_property": ["Our DFT code, r²SCAN+rVV10 single point with density of states (32 atoms, 60 k-points, 560-point k-mesh for the density of states): 62 s on 16 vCPUs (Intel Xeon)."]}}